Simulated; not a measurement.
{"formula": "Ba3MgSb2O9", "space_group": "P-3m1", "property": "relaxed structure and formation energy", "method": {"name": "r²SCAN", "program": "dft", "known_error": "On oxides and halides in our tests, it missed measured formation enthalpies by 0.07 eV per atom and volumes by 1% on average. Its competing phases and elements may have used any of our builds. Put on one zero, their energies agreed within 0.13 meV per atom in nine of ten, but about one magnetic run in fifty ended in another state."}, "notes": ["A learned potential took the relaxation's first steps, and DFT finished it. No distortion of lower symmetry was looked for, except any that an order of spins or orbitals brings, so the crystal may be unstable against one.", "The values with spin–orbit coupling rest on a further run, with no atom moved. All the others leave it out.", "The hull is built from a list of measured and predicted phases of these elements, in the same method. Most of those were relaxed by a learned potential and then loosely by DFT, which in a few left the potential's cell as it was.", "A label such as Ba1 counts that element's sites, in the structure's order.", "The formation energy is relative to bcc Ba, hcp Mg, rhombohedral Sb and O₂ molecules.", "The gap in r²SCAN is typically 20 to 30% too narrow, by our tests."], "structure": {"cell": {"a": 5.775, "c": 7.094}, "sites": [["Ba", "1a", 0, 0, 0], ["Ba", "2d", "1/3", "2/3", 0.3423], ["Mg", "1b", 0, 0, 0.5], ["Sb", "2d", "1/3", "2/3", 0.8265], ["O", "3e", 0.5, 0, 0], ["O", "6i", 0.1706, 0.8294, 0.6763]], "relaxed_in": "r²SCAN", "before_relaxation": {"source": "a calculated one from the Open Quantum Materials Database", "space_group": "P-3m1", "cell": {"a": 5.781, "c": 7.105}, "sites": [["Ba", "1a", 0, 0, 0], ["Ba", "2d", "1/3", "2/3", 0.3421], ["Mg", "1b", 0, 0, 0.5], ["Sb", "2d", "1/3", "2/3", 0.8251], ["O", "3e", 0.5, 0, 0], ["O", "6i", 0.1693, 0.8307, 0.6746]]}}, "values": {"formation_energy_eV_per_atom": -2.526, "energy_above_hull_meV_per_atom": 7, "cohesive_energy_eV_per_atom": 5.09, "band_gap_eV": 1.5, "gap_is_direct": false, "least_direct_gap_eV": 1.63, "density_g_per_cm3": 6.68, "volume_Å3_per_atom": 13.66, "magnetic_order": "none", "formation_energy_with_spin_orbit_eV_per_atom": -2.521, "band_gap_with_spin_orbit_eV": 1.5, "least_direct_gap_with_spin_orbit_eV": 1.6, "dimensions_of_bonding": 3, "is_polar": false, "nearest_neighbours_Å": {"Sb–O": 1.95, "Mg–O": 2.12, "Ba–O": 2.86}, "neighbours": {"Ba1": "12 O (6 at 2.86 and 6 at 2.89 Å) [BaO₁₂ cuboctahedron]", "Ba2": "12 O (3 at 2.87, 6 at 2.89 and 3 at 2.95 Å) [BaO₁₂ cuboctahedron]", "Mg": "6 O at 2.12 Å [MgO₆ octahedron]", "Sb": "6 O (3 at 1.95 and 3 at 2.07 Å) [SbO₆ octahedron]", "O1": "2 Sb at 2.07 Å (180° apart) and 4 Ba (2 at 2.89 and 2 at 2.95 Å)", "O2": "1 Sb at 1.95 Å, 1 Mg at 2.12 Å and 4 Ba (1 at 2.86, 1 at 2.87 and 2 at 2.89 Å)"}, "shortest_distances_of_other_pairs_Å": {"Ba–Sb": 3.44, "Ba–Mg": 3.52}, "lowest_mixture_of_other_formulas": [{"formula": "Ba4Sb2O9", "space_group": "P6_3/m", "share_of_atoms": 0.667, "formation_energy_eV_per_atom": -2.485, "structure_is_by_analogy": true}, {"formula": "BaSb2O6", "space_group": "P-31m", "share_of_atoms": 0.2, "formation_energy_eV_per_atom": -2.075, "structure_is_from": "the Materials Project"}, {"formula": "MgO", "space_group": "Fm-3m", "share_of_atoms": 0.133, "formation_energy_eV_per_atom": -2.973, "structure_is_from": "the Materials Project"}], "energy_above_that_mixture_meV_per_atom": -58}, "measured": ["Measured on Ba3MgSb2O9 (P63/mmc): volume 14.21 Å³/atom (diffraction)."], "notes_on_the_results": {"notes": ["Through its 12 O, Ba1 shares faces with 6 Ba, 2 Mg and 6 Sb, and corners with 12 Ba. Through its 12 O, Ba2 shares faces with 6 Ba, 3 Mg and 5 Sb, and corners with 12 Ba. Through its 6 O, Mg shares faces with 8 Ba, and corners with 6 Sb. Through its 6 O, Sb shares faces with 8 Ba, and corners with 3 Mg and 3 Sb (Sb–O–Sb 180°).", "The crystal lies 7 meV per atom above another structure of this formula, a measured one (COD 4000604) in space group P6_3/mmc. That structure has a formation energy of −2.533 eV per atom and 14.3 Å³ per atom, and is listed with 30 atoms in its primitive cell. On its own mesh of k-points, that structure's gap is 3.8 eV in r²SCAN.", "No moments survive from a start with parallel spins.", "The band gap is indirect, from A to Γ. The least direct gap lies at Γ."]}, "run_times": {"relaxation_and_ground_state": ["The learned potential PET-MAD, first guess at the structure, which DFT may not use (15 atoms): 12 s on 4 vCPUs (AMD EPYC).", "r²SCAN single point, 3 runs (15 atoms): from 7 s (36 k-points) to 17 s (4×4×4 k-mesh, spin-polarised) on 4 vCPUs (AMD EPYC), summing to 38 s.", "r²SCAN relaxation (15 atoms, 4×4×4 k-mesh, 5 steps): 16 s on 4 vCPUs (AMD EPYC).", "r²SCAN single point with band energies, 3 runs (15 atoms, 4×4×4 k-mesh): from 9 s (bands at 6 k-points) to 13 s (bands at 39 k-points) on 4 vCPUs (AMD EPYC), summing to 33 s.", "r²SCAN+SOC single point with band energies (15 atoms, 36 k-points, bands at 8 k-points): 11 s on 16 vCPUs (AMD EPYC).", "Together these used 9.5 vCPU-minutes."]}}